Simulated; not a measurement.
{"fragment": "SiH4", "formula": "SiH4", "covered_by": "CH2CHCH2*, 3 in the cell, or 2.9 a nm²", "face": "δ-Ni₂Si(100)", "about": "Part of a network of reactions for the thermal atomic layer deposition of Ni2Si on itself. The slab was cut from the crystal at rev-vdW-DF2's lattice (a = 5.016, b = 3.715, c = 7.040 Å), and is 6.9 Å thick, with its lowest 44% of atoms held and Ni outermost. In rev-vdW-DF2 it had the lowest surface energy, by only 1 to 3%, of 57 endings of 9 low-index faces that aren't polar, each in its smallest cell, at chemical potentials midway between those of the film's equilibria with its two neighbouring solids. In rev-vdW-DF2's tests of this slab with Cl, CO and an adatom, a finer k-mesh than the energies' moved an energy of adsorption by up to 0.007 eV (0.5%), a wider cell (where the site was the same) by 0.009 eV (0.7%), and more held layers by 0.07 eV (5.0%), where the percentages are of those energies' mean size. The film is taken to be this form of the crystal, though it may grow in another, or be amorphous.", "method": "Plane-wave PAW DFT in our DFT code. rev-vdW-DF2 made the structures and vibrations, from starts that learned potentials proposed, and r²SCAN+rVV10, optB88-vdW and RPBE are single points on those structures. optB88-vdW is close kin to rev-vdW-DF2, so their agreement shows little. RPBE has no dispersion, so it binds large fragments too weakly, to the slab and to each other. A star marks what is adsorbed. Energies are electronic, with no zero-point energy unless they say so. PET-MAD ran with D3 dispersion. The slab is Ni48Si24, with its lowest 32 atoms held, in a cell of 1.05 nm² by 27.5 Å, with a dipole correction. Its k-mesh is 2×2 shifted for structures and 3×3 for energies, which are extrapolated from a Gaussian smearing of 0.2 eV. Each energy had a search for lower electronic states. rev-vdW-DF2's also tested for a magnet, and the other methods have spin only where it found one. In a bond or a structure the slab's atoms are marked (s) and the layer's (l), and z is from the slab's highest atom under the layer alone. Atoms count as bonded within 1.22 times the sum of their covalent radii plus 0.1 Å, and hollows of different stacking aren't told apart. Wavenumbers are with the slab held still, so by the reduced mass the stretch of a bond to one of its atoms is too low, by up to about half where that atom is much the lighter. The layer is held still too, so the stretch of a heavy atom's bond to one of its light atoms can be several times too low. The layer's copies are spectators, and whatever the equation names is added to them. Every structure has that same count, which stay whole on the slab but are arranged anew, and its energy is taken against the layer alone, as its own search arranged it, which needn't be the lowest way. What is added can squeeze the spectators into the rest of a small cell, which can cost more than on a wide face at this coverage. Only a metal atom that is added, bare or in a complex, may bond to spectators, and not if one of its ligands is their like. Any other bond to one counts as another species, and so as another step. Whether such a layer would form, or last at a process's temperature, isn't tested here.", "the_layer_alone_in_rev-vdW-DF2": {"copies_by_their_bonds": {"C to 1 Ni (×3)": 3}}, "known_errors": ["Against 9 binding energies of H, O and small molecules on Ru, Rh and Ir, derived from measurements, the mean absolute error was 0.33 eV (29% of the mean size) in rev-vdW-DF2, 0.49 (43%) in r²SCAN+rVV10, 0.33 (29%) in optB88-vdW and 0.29 (25%) in RPBE. In rev-vdW-DF2, all of them were too strong. RPBE's error is mostly that of NH₃ and two alkanes, which it binds too weakly or not at all. In rev-vdW-DF2, 7 differences between them of over 0.2 eV (0.61 on average) were 25% off, and 100% had the right sign. So rev-vdW-DF2 missed our pass mark (0.2 eV and 25%, with differences under 50% off and 85% right in sign). Trends between faces are barely tested. No measured case had a halogen, a precursor or a large ligand, or was on Mo or a compound.", "That check is of clean faces. Among spectators only two values were checked, water's binding among O on Ru and CO's barrier to burning among O on Rh (with 0.44 of a layer, against the measured 0.5), and the mean absolute error was 0.18 eV (20% of the mean size) in rev-vdW-DF2, 0.33 (37%) in r²SCAN+rVV10, 0.18 (21%) in optB88-vdW and 0.27 (30%) in RPBE. These are too few for a pass.", "A lower arrangement may exist. A fragment that is no step's reactant has seldom had such a start.", "Of 161 random states and tops on covered faces, a search twice as long from another seed found one lower by over 0.1 eV for 29 (18%), by 1.12 eV at most, and only a higher one for 25. It found one for 1 of the 2 that had none.", "In 14 random cases with no spin in the narrower cells, VASP's r²SCAN+rVV10 gave the saddles' heights over their two ends within 0.008 eV of this program's on average (1.0% of their mean size), and 0.04 eV at worst."], "search": "The learned potential PET-MAD relaxed 56 starts, and then 32 changes to the lowest. The starts brought the free molecule down onto the layer or into a hole in it, or took its poses from the clean face, so a lower form may lie behind a barrier. Some were set aside, as it broke up (5 starts). Another learned potential relaxed the lowest again. DFT relaxed 4 of the proposed structures.", "reaction": "SiH4(g) → SiH4*", "its_energy_eV": {"covered": {"rev-vdW-DF2": -1.27, "r²SCAN+rVV10": -1.52, "optB88-vdW": -1.17, "RPBE": -0.45, "range": "1.07 eV, 97% of their mean size (0.35 eV without RPBE)", "signs": "agree"}, "clean": {"rev-vdW-DF2": -1.7, "r²SCAN+rVV10": -2.01, "optB88-vdW": -1.55, "RPBE": -1.1}}, "rise_from_the_clean_face_eV": {"rev-vdW-DF2": 0.43, "r²SCAN+rVV10": 0.49, "optB88-vdW": 0.38, "RPBE": 0.65, "range": "0.27 eV, 55% of their mean size (0.11 eV without RPBE)", "signs": "agree"}, "entrance": "PET-MAD pressed the molecule through the layer onto the slab and lifted it off in several ways, and DFT relaxed only the highest point of the lowest one or two, with the height of its centre held and springs that keep its bonds from stretching far, which can raise it. A point whose layer then moved by over 0.8 Å is passed over, so the easiest way in may be lower. It lay 4.8 Å from the slab, and at -0.17 eV against the free molecule in rev-vdW-DF2. So no clear barrier over the gas was seen, but the potential may hide one further in. The layer moved by up to 0.3 Å in that relaxation, so a point further in may lie higher.", "in_rev-vdW-DF2": {"bonded": "Si to 2 Ni; H to 1 Ni (×2)", "bonded_on_the_clean_face": "Si to 2 Ni; H to 1 Ni (×2)", "bonds_to_the_slab_Å": {"Si1–Ni(s)": [2.27, 2.28], "H3–Ni(s)": [1.56], "H5–Ni(s)": [1.58]}, "own_bonds_Å": {"Si1–H2": 1.49, "Si1–H3": 1.79, "Si1–H4": 1.49, "Si1–H5": 1.74}, "bader_charge_e": -0.06, "bader_charges_e": {"Si1": 2.05, "H2": -0.65, "H3": -0.36, "H4": -0.65, "H5": -0.45}, "work_function_eV": {"the_layer_alone": 4.24, "with_it": 4.29}, "wavenumbers_cm-1": "148 190 301 338 475 575 599 757 830 941 1007 1586 1633 2136 2145", "to_the_nearest_spectators_Å": ["H4–H(l) 2.00", "Si1–H(l) 2.85", "H3–H(l) 2.92"], "structure_Å": "Si1 0.00 0.00 1.66; H2 0.99 -0.65 2.57; H3 1.15 1.23 1.02; H4 -0.77 0.95 2.52; H5 -1.15 -1.30 1.56; Ni(s) 0.71 0.70 -0.38; Ni(s) -1.04 -1.15 -0.01; H(l) -2.57 1.78 2.33; H(l) 0.49 -2.77 2.10; H(l) 2.59 3.39 2.34"}, "run_times": ["a search for a fragment's layers with the learned potential PET-MAD (152 atoms): 7,235 s on 16 vCPUs (AMD EPYC).", "anneals by molecular dynamics, and relaxations with a learned potential, and not DFT (96 atoms): 108 s on one shared H100.", "relaxations with a learned potential, and not DFT, 2 runs (96 to 101 atoms): 2 s each on one shared H100.", "rev-vdW-DF2 relaxation of a slab in our DFT code, 9 runs (96 to 101 atoms): 113 to 288 s each on 16 vCPUs (AMD EPYC, Intel Xeon).", "rev-vdW-DF2 single point on a slab in our DFT code, with a search for lower electronic states, 5 runs (96 to 101 atoms): 31 to 431 s each on 16 vCPUs (AMD EPYC, Intel Xeon).", "a search for a fragment's poses with the learned potential PET-MAD (77 atoms): 276 s on 16 vCPUs (AMD EPYC).", "a search for a fragment's poses among spectators with the learned potential PET-MAD (101 atoms): 672 s on 16 vCPUs (AMD EPYC).", "r²SCAN+rVV10 single point on a slab in our DFT code, with a search for lower electronic states, 3 runs (96 to 101 atoms): 195 to 317 s each on 16 vCPUs (AMD EPYC, Intel Xeon).", "optB88-vdW single point on a slab in our DFT code, with a search for lower electronic states, 3 runs (96 to 101 atoms): 47 to 118 s each on 16 vCPUs (AMD EPYC, Intel Xeon).", "RPBE single point on a slab in our DFT code, with a search for lower electronic states, 3 runs (96 to 101 atoms): 33 to 162 s each on 16 vCPUs (AMD EPYC, Intel Xeon).", "rev-vdW-DF2 force constants of an adsorbate by finite differences in our DFT code (101 atoms): 367 s on 16 vCPUs (AMD EPYC).", "rev-vdW-DF2 relaxation with a molecule's height held in our DFT code, with the learned potential PET-MAD choosing the steps, 2 runs (101 atoms): 117 to 198 s each on 16 vCPUs (AMD EPYC, Intel Xeon)."]}